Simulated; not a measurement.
{"material": "amorphous Al₈₆Mg₁₄ oxide", "family": "amorphous high-κ oxides", "design": {"base": "Al", "second": "Mg", "second_percent": 14, "third": null, "third_percent": 0, "fourth": null, "fourth_percent": 0, "nitrogen": 0}, "nominal_atomic_percent": {"Al": 35.39, "Mg": 5.76, "O": 58.85}, "method": "One cell of this glass, which learned potentials quenched from the melt and DFT then relaxed. One cell's values scatter about the glass's. Springs kept the hot anions from pairing. So fast a quench leaves more disorder than a real glass has, and the composition may really crystallise or unmix. VASP then calculated the cells in r²SCAN+rVV10 at one k-point, without spin. A learned potential proposes how the ions follow a strain or a field, and directions in which it slides are pinned. That can leave one cell's modulus a fifth too high. The moduli are Voigt's averages, an upper bound. Neighbours are counted within 1.32 times the cation's usual distance to its three nearest anions, and their means are over the cations. The mean bond length averages each kind of bond's median. The formation energy is from the elements' crystals and molecules, with no correction. The electrons' responses are plain r²SCAN's. The spectrum is of independent electrons on a finer mesh, with the empty bands raised by HSE06's shift. Tauc's line is fitted where α is 30,000 to 200,000 per cm, and no gap is given where it ends well below the cells' lowest transitions. The index is at 633 nm, from ε∞ in a finite field, with that spectrum's dispersion.", "check_against_measurements": {"summary": "Against measurements on dense films and bulk glasses of oxides and oxynitrides, this method's mean error, and its root-mean-square error in a change, were: density 1% low and 5% (45 cases); Young's modulus 18% low and 21% (29 cases); index 1% high and 3% (34 cases); dielectric constant κ 3% low and 37% (76 cases); Tauc gap 13% low and 23% (31 cases, and 1 with no value). Over amorphous materials of all sorts, they were 1% high and 2% for 50 bond lengths, and 1% high and 13% for 53 coordination numbers. No formation energy or thermal conductivity was compared.", "properties": {"density": {"bar": "met", "least_change_taken_as_resolved": "12%"}, "Young's modulus": {"bar": "missed, with an error in a change of 21% (23% among films), against a bar of 11% and 64% for predicting no change", "least_change_taken_as_resolved": "26%"}, "refractive index": {"bar": "missed, with an error in a change of 4.1% among films, against a bar of 3.5% and 19% for predicting no change", "least_change_taken_as_resolved": "7%"}, "dielectric constant κ": {"bar": "missed, with an error in a change of 37% (45% among films), against a bar of 15% and 90% for predicting no change", "least_change_taken_as_resolved": "57%"}, "Tauc gap": {"bar": "missed, with an error in a change of 23%, against a bar of 9% and 39% for predicting no change", "least_change_taken_as_resolved": "26%"}, "mean bond length": {"bar": "missed, with an error in a change of 2.7% among films, against a bar of 2% and 22% for predicting no change", "least_change_taken_as_resolved": "4%"}, "mean coordination number": {"bar": "missed, with an error in a change of 13% (15% among films), against a bar of 10% and 69% for predicting no change", "least_change_taken_as_resolved": "17%"}}}, "atoms_in_the_cell": {"Al": 36, "Mg": 6, "O": 60}, "density_g_per_cm3": 3.243, "youngs_modulus_gpa": 182.014, "mean_coordination": 4.667, "mean_bond_length_angstrom": 1.847, "formation_energy_ev_per_atom": -3.21, "static_dielectric_constant": 8.801, "refractive_index": 1.69, "tauc_gap_ev": 5.318, "bulk_modulus_gpa": 136.557, "shear_modulus_gpa": 71.219, "electronic_dielectric_constant": 2.813, "hse06_gap_between_levels_at_gamma_ev": 5.224, "failures": [], "structure_from_the_learned_potential": {"cubic_cell_side_angstrom": 10.21, "positions_angstrom": {"Al": [[7.889, 6.488, 0.889], [0.324, 2.176, 9.626], [7.269, 0.438, 4.116], [2.945, 6.449, 8.586], [6.99, 0.73, 8.988], [9.885, 4.166, 7.3], [7.883, 3.737, 10.033], [6.478, 4.435, 2.575], [1.069, 1.151, 7.093], [9.426, 2.603, 5.123], [10.166, 6.209, 9.173], [7.848, 8.406, 7.491], [4.006, 6.228, 1.254], [10.172, 9.298, 2.159], [3.014, 0.957, 9.846], [5.939, 5.967, 8.639], [3.515, 3.751, 9.537], [7.192, 4.869, 5.557], [3.196, 1.336, 3.169], [3.119, 8.474, 4.979], [9.552, 4.839, 2.952], [7.3, 9.538, 1.643], [3.967, 4.642, 6.909], [9.143, 1.856, 2.202], [2.944, 9.461, 7.863], [5.519, 2.652, 8.127], [2.937, 9.103, 1.943], [1.151, 5.714, 5.487], [5.084, 2.528, 4.723], [9.621, 9.43, 9.485], [0.582, 7.924, 6.978], [2.0, 3.743, 1.57], [1.135, 6.571, 1.329], [5.477, 10.148, 6.344], [8.821, 7.323, 4.592], [2.021, 3.04, 4.877]], "Mg": [[5.295, 8.473, 10.064], [3.731, 5.779, 3.847], [5.602, 1.824, 1.21], [0.069, 10.136, 4.75], [5.817, 7.557, 3.045], [5.674, 7.189, 6.093]], "O": [[4.455, 7.425, 4.533], [9.993, 5.961, 4.242], [1.629, 6.236, 9.849], [9.547, 8.606, 3.631], [3.467, 4.479, 0.91], [1.707, 7.435, 5.415], [9.086, 7.904, 6.23], [2.9, 4.739, 5.283], [7.17, 5.432, 9.897], [5.061, 4.308, 8.67], [4.195, 6.373, 7.204], [9.258, 3.173, 3.425], [7.17, 2.509, 8.917], [7.608, 1.041, 2.442], [3.382, 1.935, 4.941], [2.074, 2.85, 3.06], [6.761, 3.368, 1.237], [7.274, 6.453, 4.627], [6.806, 9.162, 3.348], [5.71, 0.866, 7.787], [0.639, 3.972, 5.613], [0.647, 0.435, 9.582], [1.905, 2.715, 0.047], [3.713, 9.545, 9.436], [5.913, 1.013, 5.052], [0.626, 4.808, 1.782], [8.486, 3.783, 6.148], [4.396, 6.591, 9.733], [2.569, 1.029, 7.987], [3.877, 9.368, 6.347], [0.146, 2.47, 7.873], [4.38, 2.167, 9.66], [0.199, 0.727, 2.683], [4.301, 8.077, 1.642], [1.338, 8.418, 1.528], [9.731, 7.898, 8.594], [8.293, 9.952, 8.407], [8.011, 5.38, 2.304], [6.294, 3.902, 4.296], [2.124, 7.918, 7.969], [0.842, 1.689, 5.385], [0.42, 5.911, 7.191], [2.819, 9.681, 3.674], [9.385, 4.577, 8.988], [6.58, 7.711, 8.574], [9.237, 2.564, 0.554], [5.221, 5.675, 2.483], [0.814, 9.689, 6.641], [8.635, 1.012, 5.032], [6.857, 7.819, 1.223], [3.088, 0.612, 1.445], [6.341, 0.122, 0.309], [6.655, 8.894, 6.25], [8.951, 9.427, 0.905], [2.673, 4.549, 8.164], [2.571, 6.306, 2.391], [4.992, 3.234, 6.464], [4.783, 2.14, 2.928], [6.611, 5.619, 6.985], [9.604, 6.722, 0.662]]}}, "structure_relaxed_by_dft": {"cubic_cell_side_angstrom": 10.208, "positions_angstrom": {"Al": [[7.887, 6.492, 0.885], [0.328, 2.172, 9.629], [7.264, 0.437, 4.114], [2.945, 6.454, 8.579], [6.989, 0.731, 8.984], [9.891, 4.164, 7.302], [7.884, 3.738, 10.031], [6.478, 4.435, 2.574], [1.067, 1.147, 7.085], [9.424, 2.605, 5.126], [10.166, 6.209, 9.166], [7.846, 8.404, 7.49], [4.005, 6.224, 1.248], [10.169, 9.291, 2.158], [3.018, 0.96, 9.848], [5.938, 5.965, 8.638], [3.517, 3.75, 9.531], [7.19, 4.864, 5.56], [3.19, 1.337, 3.17], [3.119, 8.468, 4.984], [9.547, 4.841, 2.949], [7.297, 9.541, 1.639], [3.967, 4.642, 6.905], [9.146, 1.859, 2.209], [2.957, 9.461, 7.871], [5.523, 2.653, 8.121], [2.938, 9.105, 1.938], [1.151, 5.714, 5.488], [5.081, 2.526, 4.718], [9.615, 9.423, 9.485], [0.582, 7.925, 6.976], [2.0, 3.749, 1.568], [1.134, 6.574, 1.325], [5.476, 10.149, 6.343], [8.812, 7.314, 4.595], [2.016, 3.038, 4.876]], "Mg": [[5.302, 8.467, 10.064], [3.727, 5.774, 3.838], [5.605, 1.827, 1.209], [0.066, 10.139, 4.743], [5.809, 7.557, 3.039], [5.679, 7.183, 6.085]], "O": [[4.453, 7.417, 4.533], [9.987, 5.951, 4.252], [1.631, 6.241, 9.842], [9.54, 8.594, 3.628], [3.469, 4.477, 0.908], [1.702, 7.436, 5.417], [9.08, 7.89, 6.234], [2.896, 4.742, 5.279], [7.171, 5.431, 9.893], [5.062, 4.307, 8.666], [4.196, 6.372, 7.2], [9.258, 3.176, 3.428], [7.17, 2.508, 8.917], [7.609, 1.044, 2.441], [3.377, 1.938, 4.944], [2.072, 2.855, 3.059], [6.764, 3.369, 1.235], [7.264, 6.449, 4.632], [6.794, 9.163, 3.341], [5.708, 0.867, 7.786], [0.641, 3.97, 5.626], [0.64, 0.431, 9.591], [1.91, 2.71, 0.049], [3.722, 9.544, 9.442], [5.913, 1.014, 5.051], [0.623, 4.811, 1.78], [8.487, 3.784, 6.15], [4.401, 6.586, 9.728], [2.561, 1.02, 7.991], [3.877, 9.368, 6.346], [0.153, 2.468, 7.875], [4.381, 2.166, 9.652], [0.195, 0.72, 2.694], [4.298, 8.074, 1.637], [1.34, 8.418, 1.528], [9.733, 7.894, 8.593], [8.288, 9.946, 8.408], [8.008, 5.384, 2.301], [6.29, 3.903, 4.296], [2.127, 7.925, 7.966], [0.839, 1.687, 5.38], [0.43, 5.913, 7.198], [2.83, 9.677, 3.673], [9.382, 4.578, 8.988], [6.579, 7.708, 8.572], [9.242, 2.566, 0.56], [5.222, 5.674, 2.476], [0.793, 9.689, 6.629], [8.631, 1.015, 5.027], [6.852, 7.821, 1.218], [3.082, 0.616, 1.446], [6.338, 0.125, 0.309], [6.652, 8.892, 6.247], [8.945, 9.426, 0.908], [2.671, 4.544, 8.159], [2.569, 6.303, 2.383], [4.99, 3.23, 6.461], [4.782, 2.134, 2.926], [6.607, 5.616, 6.984], [9.604, 6.725, 0.661]]}}, "run_times": ["melt and quench on the learned potential PET-MAD-S 1.6, 6 runs (100 to 102 atoms): 6,402 to 7,022 s each on 4 vCPUs (AMD EPYC).", "r²SCAN+rVV10 relaxation in VASP, 6 runs (100 to 102 atoms): 191 to 325 s each on 16 vCPUs (AMD EPYC, Intel Xeon).", "r²SCAN response to a field in VASP, 4 runs (102 atoms): 488 to 923 s each on 16 vCPUs (AMD EPYC).", "r²SCAN+rVV10 force constants in VASP, 4 runs (102 atoms): 385 to 574 s each on 16 vCPUs (AMD EPYC, Intel Xeon).", "r²SCAN+rVV10 elastic constants in VASP, 6 runs (100 to 102 atoms): 475 to 959 s each on 16 vCPUs (AMD EPYC, Intel Xeon).", "HSE06 levels in VASP, 4 runs (102 atoms): 101 to 184 s each on 16 vCPUs (AMD EPYC, Intel Xeon).", "r²SCAN optical spectrum in VASP, 4 runs (102 atoms): 350 to 486 s each on 16 vCPUs (AMD EPYC, Intel Xeon)."]}